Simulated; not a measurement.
{"formula": "Sc6AgGa3", "space_group": "P2_1/m", "property": "magnetic ground state among collinear orders", "method": {"name": "r²SCAN", "program": "dft", "known_error": "On metals with no moment on V to Ni or in an f shell in our tests, it told rightly whether a magnet has a net moment or is an antiferromagnet in 4 of 7, gave moments to 7 of 18 that have no magnetic order, and made weak magnets' moments several times too large. Its competing phases and elements may have used any of our builds. Put on one zero, their energies agreed within 0.13 meV per atom in nine of ten, but about one magnetic run in fifty ended in another state."}, "notes": ["The moments are spins alone, and a site's is that within a sphere whose radius is about 0.4 of its atom's shortest bond.", "A label such as Sc1 counts that element's sites, in the structure's order.", "The polarisation is averaged over about 0.1 eV."], "caution": "Some of these results are doubtful; see the notes after them.", "structure": {"cell": {"a": 8.441, "b": 4.785, "c": 10.473, "beta": 108.2}, "sites": [["Sc", "2e", 0.0394, 0.25, 0.4116], ["Sc", "2e", 0.2469, 0.25, 0.9961], ["Sc", "2e", 0.3653, 0.25, 0.33], ["Sc", "2e", 0.3969, 0.25, 0.6198], ["Sc", "2e", 0.6653, 0.25, 0.1992], ["Sc", "2e", 0.8487, 0.25, 0.825], ["Ag", "2e", 0.5521, 0.25, 0.8943], ["Ga", "2e", 0.1247, 0.25, 0.7109], ["Ga", "2e", 0.7187, 0.25, 0.5299], ["Ga", "2e", 0.9711, 0.25, 0.1185]], "relaxed_in": "r²SCAN", "starting_structure": "a calculated one from the Alexandria database"}, "values": {"magnetic_order": "ferromagnetic", "kind_of_order_is_decided_in_this_method": false, "net_moment_μB_per_formula_unit": 1.4, "magnetisation_T": 0.081, "site_moments_μB": {"Sc1": 0.17, "Sc3": 0.36, "Sc4": 0.19, "Sc5": 0.15, "Sc6": 0.04, "Ga2": -0.05}, "spin_polarisation_at_fermi_level_percent": 18, "list_of_orders": [{"order": "parallel spins", "energy_meV_per_magnetic_atom": 0}, {"order": "another order (0.2 μB on only 3/4 of the Sc)", "energy_meV_per_magnetic_atom": 0.5}, {"order": "spins opposed in none of the Sc4–Sc4 pairs at 4.22 Å, none of the Sc3–Sc3 pairs at 4.30 Å and all of the Sc4–Sc4 pairs at 6.81 Å (0.3 μB on only half of the Sc)", "energy_meV_per_magnetic_atom": 0.8}]}, "ground_state": {"method": "r²SCAN", "program": "dft", "energy_above_hull_meV_per_atom": 91}, "notes_on_the_results": {"notes": ["By their coarse meshes of k-points, the list's energies can be several meV off.", "The magnetic order is undecided, since the lowest states are too close to rank with confidence. One of them has opposed spins and no net moment, and the values are for another. DFT often gives a metal weak moments that the real one lacks, so this one's may not be real.", "This is the lowest state found from 41 collinear starts. The list's distances and energies, per magnetic atom, are from rougher runs with fewer k-points, on the structure relaxed from parallel spins. With the full k-points, and relaxed only where that promised a gain, the best other state lies 0.2 meV per magnetic atom higher. The list leaves out further states, from +11.5 up. The atoms that count as magnetic here are 1/3 of the Sc."]}}